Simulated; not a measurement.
{"formula": "BaAu2Ge2", "space_group": "P4/nmm", "property": "plasma frequency and Fermi velocity", "method": {"name": "r²SCAN", "program": "The DFT code and BoltzTraP2 26.3.1", "known_error": "In our tests on 28 metals, its plasma frequencies missed the measured ones by 13% in the median and were mostly too high, most of all in the magnets Fe and FeSn, at 1.7 and 2.6 times the measured."}, "notes": ["BoltzTraP2 interpolated the bands from 1470 irreducible k-points. The sums over the Fermi surface are at 300 K, without spin–orbit coupling. The plasma frequency is Drude's, unscreened. All electrons are taken to have one mean free path λ, which isn't calculated. Correlations that make electrons heavier are left out."], "caution": "The crystal's structure or ground state is in some doubt; see the notes after the results.", "values": {"plasma_frequency_eV": 4.6, "rms_fermi_velocity_1e5_m_per_s": 6.6, "resistivity_times_mean_free_path_1e-16_ohm_m2": 16.2, "lowest_plasma_frequency_eV": 3.19, "highest_plasma_frequency_eV": 5.16, "resistivity_times_mean_free_path_along_best_axis_1e-16_ohm_m2": 12.7, "resistivity_times_mean_free_path_along_worst_axis_1e-16_ohm_m2": 36.8}, "structure": {"origin_choice": 2, "cell": {"a": 4.627, "c": 10.624}, "sites": [["Ba", "2c", 0.25, 0.25, 0.2491], ["Au", "2a", 0.75, 0.25, 0], ["Au", "2c", 0.25, 0.25, 0.6232], ["Ge", "2b", 0.75, 0.25, 0.5], ["Ge", "2c", 0.25, 0.25, 0.8735]], "relaxed_in": "r²SCAN", "starting_structure": "a calculated one from the Open Quantum Materials Database"}, "ground_state": {"method": "r²SCAN", "program": "dft", "energy_above_hull_meV_per_atom": 8, "magnetic_order": "none"}, "notes_on_the_results": {"notes": ["The plasma frequency is 5.16 eV in the ab plane and 3.19 along c, with a root mean square of 4.60. On their own k-mesh, these sums have 0.42 states per eV and atom at the Fermi level.", "The resistivity times λ is 12.7 × 10⁻¹⁶ Ω m² in the ab plane and 36.8 along c, with a harmonic mean of 16.2.", "The remaining notes are on the crystal's structure and ground state.", "Learned potentials relaxed some other structures of this formula and put them higher, and DFT didn't calculate them, so one may still be lower."]}, "run_times": {"this_property": ["r²SCAN single point with band energies (10 atoms, 196 k-points, bands at 40 k-points): 18 s on 4 vCPUs (AMD EPYC).", "r²SCAN single point with band energies, 9 runs (10 atoms, 196 k-points): from 11 s (bands at 105 k-points) to 32 s (bands at 320 k-points) on 16 vCPUs, summing to 3.1 min.", "BoltzTraP2, band interpolation and Boltzmann transport, 5 runs (10 atoms, 5 bands): from 9 s (40 irreducible k-points) to 28 s (1,470 irreducible k-points) on 4 vCPUs (AMD EPYC), summing to 69 s.", "Together these used 55 vCPU-minutes."]}}